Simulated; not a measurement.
{"formula": "CuFeO2", "space_group": "R-3m", "property": "relaxed structure and ground state", "method": {"name": "rev-vdW-DF2", "program": "VASP 6.6.1", "in_general": "The crystal is relaxed with density functional theory in VASP, a plane-wave PAW code, using rev-vdW-DF2, a nonlocal van der Waals functional, with spin. DFT starts from a learned potential's guess (PET-MAD or PET-OMat) where that lies near the starting structure, and from the starting structure too where the guess goes far. A few collinear magnetic orders are tried wherever a moment survives, and the relaxation keeps the starting symmetry unless such an order lowers it. All this is at 0 K, for perfectly ordered crystals, without zero-point energy, spin–orbit coupling or a Hubbard U. VASP gives the energies, forces and stresses, and our own optimiser moves the atoms and the cell, with the stress corrected for the finite cutoff.", "caveats": ["This functional's exchange is a GGA's, which makes a magnetic insulator's gap far too narrow, or closes it. In our test rev-vdW-DF2 gave NiCl₂ 1.0 eV, where HSE06 gave 4.2.", "The ground state's runs didn't search the filling of the open d or f shell, so a state of lower energy, perhaps with a gap, may have been missed."]}, "notes": ["This functional's exchange is a GGA's, which makes a magnetic insulator's gap far too narrow, or closes it. In our test rev-vdW-DF2 gave NiCl₂ 1.0 eV, where HSE06 gave 4.2."], "values": {"volume_Å3_per_atom": 9.89, "density_g_per_cm3": 6.36, "formation_energy_eV_per_atom": -1.075, "band_gap_eV": 0.0, "magnetic_order": "ferromagnetic", "net_spin_moment_μB_per_formula_unit": 1.0, "largest_atomic_spin_moment_μB": 0.91}, "structure": {"cell": {"a": 2.808, "c": 17.371}, "sites": [["Cu", "3a", 0, 0, 0], ["Fe", "3b", 0, 0, 0.5], ["O", "6c", 0, 0, 0.1073]], "relaxed_in": "rev-vdW-DF2", "starting_structure": "a measured one from the Crystallography Open Database", "before_relaxation": {"space_group": "R-3m", "cell": {"a": 3.035, "c": 17.166}, "sites": [["Cu", "3a", 0, 0, 0], ["Fe", "3b", 0, 0, 0.5], ["O", "6c", 0, 0, 0.104]]}}, "measured": ["Measured at an unlisted temperature: a = 3.035 Å and c = 17.166 Å (Solid State Sciences 5, 1239, 2003; COD 1533117). The relaxed volume is 13.4% smaller. In the measured cell, the relaxed fractional coordinates put every atom within 0.06 Å of its measured place."], "notes_on_the_results": {"notes": ["Relaxed CuFeO₂: space group R-3m, 4 atoms in the primitive cell, 9.89 Å³ per atom, 6.36 g/cm³", "Neighbours: Cu has 2 O at 1.86 Å (180° apart) and 6 Cu at 2.81 Å. Fe has 6 O at 1.92 Å [FeO₆ octahedron, angles 86 to 94°]. O has 1 Cu at 1.86 Å and 3 Fe at 1.92 Å. The shortest Fe–Fe distance is 2.81 Å and Cu–Fe 3.32 Å.", "Formation energy: −1.075 eV per atom, from fcc Cu (space group Fm-3m), ferromagnetic bcc Fe (space group Im-3m) and O₂ molecules.", "Magnetism: ferromagnetic, with a net moment of 1.00 μB per formula unit (μ₀M = 0.295 T). The moments within atomic spheres, whose radii are about 0.4 of each atom's shortest bond and so grow with it, are Fe 0.91 μB.", "This is the lowest state found from 28 collinear starts. On one structure close to the final one, rougher runs with fewer k-points give the states these energies in meV per Fe, by the share of Fe–Fe pairs that are opposed: parallel, 0; none at 2.81 Å and all at 6.00 Å, +7.0; 2/3 at 2.81 Å and 2/3 at 6.00 Å, +70; 2/3 at 2.81 Å and 1/3 at 6.00 Å, +73. With each relaxed and with the full k-points, the best other state lies 7.1 meV per Fe higher.", "The Fe ions lie on a symmetry axis with their d level partly filled. Uniform strains that split it led to no clearly lower state, but no run started from a Jahn–Teller distortion that alternates from ion to ion. So rev-vdW-DF2 could have missed a gap that needs such a distortion, or an order of the orbitals or charges.", "Band gap (rev-vdW-DF2): none, so it is a metal. The density of states at the Fermi level, averaged over about 0.1 eV, is 0.96 per eV per atom. Its spin polarisation is 100%, in favour of the minority spin. It is a half-metal: the majority spin has a gap of 0.68 eV, with the Fermi level 0.53 eV above the gap's lower edge."]}, "run_times": {"this_calculation": ["VASP, rev-vdW-DF2 single point, 32 runs: from 19 s (4 atoms, 338 k-points, light settings) to 4.4 min (8 atoms, 1,568 k-points, spin-polarised) on 16 vCPUs, summing to 33 min.", "VASP, rev-vdW-DF2 single point, 7 runs (16 atoms, spin-polarised): from 2.2 min (98 k-points, light settings) to 5.1 min (400 k-points, light settings) on 32 vCPUs, summing to 20 min.", "The learned potential PET-OMat, finite-difference Hessian to precondition DFT's relaxation, 10 runs: from 7 s to 13 s (both of those: 4 atoms) on 4 vCPUs, summing to 1.7 min.", "VASP, rev-vdW-DF2 relaxation, 9 runs: from 97 s (4 atoms, 578 k-points, 3 steps) to 12 min (4 atoms, 3,136 k-points, spin-polarised, 5 steps) on 16 vCPUs, summing to 60 min.", "VASP, rev-vdW-DF2 relaxation (16 atoms, 60 k-points, spin-polarised, 4 steps): 6.0 min on 32 vCPUs (AMD EPYC).", "VASP, rev-vdW-DF2 single point with band energies (4 atoms, 3,136 k-points, bands at 291 k-points, spin-polarised): 1.9 min on 16 vCPUs (AMD EPYC).", "Together these used 39 vCPU-hours."]}}